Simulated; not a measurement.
{"formula": "C16H12Cl2O2", "space_group": "P-1", "property": "orbital make-up of the electronic states", "method": {"name": "r²SCAN+rVV10, with Löwdin's projections of the states", "program": "our DFT code", "known_error": "In our tests on 61 crystals, our DFT code and VASP agreed within 0.05 eV on a centre and 1 point on a share nine times in ten, but another choice of orbitals often changes a share by 10 to 60% of itself, and typically moves a centre by 0.1 eV, or by 0.3 for an early metal's d and 0.7 for a metal's p."}, "notes": ["Our DFT code projects the states on free atoms' orbitals, made orthogonal by Löwdin's method, and our own script averages over energy, so counts and shares are approximate.", "A shell's centre is the mean energy of the middle 80% of its filled states, over all its element's atoms, and its marks are the means around their 10% and 90% points. Its count includes its share of the bonds, so a formally empty shell has one too.", "What a shell has below the lowest energy that is counted, as in the 2s bands of N, O and F, is left out, so its count can be short.", "Energies are from the valence-band top, and states are counted down to −12 eV. A shell may have gaps between its marks, so its centre is a mean and needn't be a level. Weight in a distant band can pull a mark far out, and the centre too.", "The shares of the highest filled and the lowest empty state are means over any states that are degenerate with them. Those within 0.3 eV can differ, since a flatter band nearby can outweigh that state.", "The rest of the states lies in shells that aren't named, such as most elements' outer s, or in no orbital, as between the atoms.", "The remaining notes are on the crystal's structure and ground state.", "In a crystal of molecules, the gap in r²SCAN+rVV10 was typically 35 to 45% narrower than by G₀W₀ in our tests."], "structure": {"cell": {"a": 7.096, "b": 9.871, "c": 9.87, "alpha": 85.98, "beta": 73.95, "gamma": 69.32}, "sites": [["C", "2i", 0.0754, 0.254, 0.2356], ["C", "2i", 0.0766, 0.2216, 0.6218], ["C", "2i", 0.0815, 0.2537, 0.0782], ["C", "2i", 0.1019, 0.993, 0.3067], ["C", "2i", 0.1167, 0.9691, 0.6518], ["C", "2i", 0.1406, 0.7413, 0.3409], ["C", "2i", 0.1458, 0.7307, 0.884], ["C", "2i", 0.1705, 0.7087, 0.726], ["C", "2i", 0.1901, 0.3299, 0.9643], ["C", "2i", 0.2036, 0.1029, 0.2721], ["C", "2i", 0.2045, 0.0773, 0.6167], ["C", "2i", 0.2294, 0.8477, 0.305], ["C", "2i", 0.2443, 0.816, 0.9435], ["C", "2i", 0.2584, 0.1676, 0.9599], ["C", "2i", 0.2573, 0.8155, 0.6348], ["C", "2i", 0.3022, 0.6557, 0.9635], ["H", "2i", 0.103, 0.3902, 0.8917], ["H", "2i", 0.1466, 0.3047, 0.5947], ["H", "2i", 0.1448, 0.888, 0.0332], ["H", "2i", 0.2213, 0.1155, 0.883], ["H", "2i", 0.2409, 0.6292, 0.3413], ["H", "2i", 0.2429, 0.6177, 0.0667], ["H", "2i", 0.291, 0.3781, 0.9909], ["H", "2i", 0.3727, 0.0479, 0.5865], ["H", "2i", 0.3601, 0.8531, 0.8708], ["H", "2i", 0.3975, 0.8208, 0.277], ["H", "2i", 0.4058, 0.108, 0.9832], ["H", "2i", 0.4541, 0.5862, 0.9023], ["O", "2i", 0.3888, 0.0722, 0.2613], ["O", "2i", 0.4338, 0.7788, 0.5581], ["Cl", "2i", 0.1641, 0.3827, 0.29], ["Cl", "2i", 0.3212, 0.5298, 0.6593]], "relaxed_in": "r²SCAN+rVV10", "starting_structure": "a measured one from the Crystallography Open Database"}, "values": {"filled_shells": {"C 2p": {"electrons_per_atom": 2.7, "centre_eV": -4.52, "lower_mark_eV": -9.1, "upper_mark_eV": -1.0}, "H 1s": {"electrons_per_atom": 0.7, "centre_eV": -5.63, "lower_mark_eV": -9.8, "upper_mark_eV": -2.7}, "O 2p": {"electrons_per_atom": 4.5, "centre_eV": -3.27, "lower_mark_eV": -6.4, "upper_mark_eV": -0.3}, "Cl 3p": {"electrons_per_atom": 5.1, "centre_eV": -2.41, "lower_mark_eV": -6.0, "upper_mark_eV": -1.0}}, "shares_within_0.3_eV_of_the_valence_band_top_percent": {"O 2p": 49, "C 2p": 40, "Cl 3p": 6, "H 1s": 1, "the rest": 4}, "shares_within_0.3_eV_of_the_conduction_band_bottom_percent": {"C 2p": 69, "O 2p": 24, "Cl 3p": 2, "the rest": 4}, "shares_of_the_highest_filled_state_percent": {"O 2p": 46, "C 2p": 44, "Cl 3p": 6, "H 1s": 1, "the rest": 4}, "shares_of_the_lowest_empty_state_percent": {"C 2p": 67, "O 2p": 26, "Cl 3p": 2, "H 1s": 1, "the rest": 4}}, "ground_state": {"method": "r²SCAN+rVV10", "program": "our DFT code", "energy_above_hull_meV_per_atom": 299, "magnetic_order": "none"}, "notes_on_the_results": {"notes": ["The remaining notes are on the crystal's structure and ground state.", "Its volume ends 6% smaller than in the measured structure from which it began. The calculation leaves out thermal and zero-point expansion."]}, "run_times": {"this_property": ["Our DFT code, r²SCAN+rVV10 single point with density of states (64 atoms, 36 k-points, 324-point k-mesh for the density of states): 1.8 min on 16 vCPUs (AMD EPYC)."]}}